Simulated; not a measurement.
{"formula": "Ba6Sr3Pd", "space_group": "R-3m", "property": "Bader charges", "method": {"name": "r²SCAN, with Bader's analysis of the density", "program": "our DFT code", "known_error": "In our tests on over 100 crystals, our DFT code's and VASP's mean charges of an element differed by 0.01 e in the median, and by about 0.3 e at most, in perchlorates, where our DFT code's match a calculation with all the electrons."}, "notes": ["Sites are numbered by element in the order of the structure's list, and are given only where an element's atoms differ by 0.05 e or more.", "A Bader charge is not an oxidation state: in a salt it's usually smaller, and in an alloy it also counts how the atoms share the space.", "Our own script averages the atoms' charges, and gives any maximum of the density on a bond between two like atoms of a non-metal or metalloid to those atoms."], "caution": "Some of these results are doubtful; see the notes after them.", "values": {"mean_charges_e": null}, "structure": {"cell": {"a": 13.537, "c": 22.003}, "sites": [["Ba", "18h", 0.1092, 0.8908, 0.0828], ["Ba", "18h", 0.1093, 0.8907, 0.4151], ["Sr", "18h", 0.1084, 0.8916, 0.7526], ["Pd", "3a", 0, 0, 0], ["Pd", "3b", 0, 0, 0.5]], "relaxed_in": "r²SCAN", "starting_structure": "a calculated one from the Alexandria database"}, "ground_state": {"method": "r²SCAN", "program": "our DFT code", "energy_above_hull_meV_per_atom": 0, "magnetic_order": "none", "kind_of_order_is_decided_in_this_method": false}, "notes_on_the_results": {"notes": ["A run for this analysis departs from the ground state's: the energy differs by over 25 meV per atom. So one of the two isn't converged, or they are in different states. For that reason its figures, which follow, don't count as the crystal's values.", "Bader charges, in e, as each element's mean: Ba +0.61, Sr −0.58 and Pd −1.91.", "Where an element's atoms differ, their charges by site are: Ba1 +0.64, Ba2 +0.58, Pd1 −1.85 and Pd2 −1.96.", "The atoms' regions have mean volumes, in Å³, of: Ba 50.3, Sr 77.8 and Pd 46.8.", "The remaining notes are on the crystal's structure and ground state.", "No moments are counted, by the atomic spheres and the net moment, but the run that gives the ground state's energy is spin-polarised, which the real crystal may not be. Its spin density's absolute value adds up to 0.50 μB per atom. Other results here may be for a state without spin. A rougher run with a net moment of 2 μB held in the primitive cell lay 30 meV per atom lower, so a state with moments probably lies lower."]}, "run_times": {"this_property": ["Our DFT code, r²SCAN single point with Bader charges, 2 runs (20 atoms, 80 k-points, spin-polarised): 6.0 to 9.1 min each on 16 vCPUs (AMD EPYC)."]}}